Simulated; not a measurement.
{"formula": "TbErI6", "space_group": "C2", "property": "relaxed structure and formation energy", "method": {"name": "r²SCAN+rVV10", "program": "our DFT code", "known_error": "On layered crystals in our tests, it missed measured formation enthalpies by 0.08 eV per atom and volumes by 1.9% on average. Its competing phases and elements may have used any of our builds. Put on one zero, their energies agreed within 0.13 meV per atom in nine of ten, but about one magnetic run in fifty ended in another state."}, "notes": ["The values with spin–orbit coupling rest on a further run, with no atom moved. All the others leave it out. In our tests on six compounds, our DFT code and VASP differed by 0.01 eV per atom on average in the coupling's effect on the formation energy.", "The hull is built from a list of measured and predicted phases of these elements, in the same method. Most of those were relaxed by a learned potential and then loosely by DFT, which in a few left the potential's cell as it was.", "A label such as I1 counts that element's sites, in the structure's order.", "Through its 6 I, Tb shares edges with 3 Er. Through its 6 I, Er shares edges with 3 Tb.", "Our list of phases has no other structure of this formula, so none was compared.", "Tb and Er are calculated as trivalent, with their 4f electrons held in the core, so those moments and levels are left out. Their PAW files are pslibrary's, regenerated with an added f projector that was set by agreement with VASP.", "Holding 4f in the core leaves false steps in formation energy from one lanthanide to the next. The energy above the hull mostly cancels these steps. A frozen 4f shell overstates the lanthanides' contraction. In our r²SCAN tests against measured cells, insulators' volumes were typically 2% too large with Pr or Nd and 1 to 2% too small with Dy to Tm, against 0.5% too large with Y, La or Lu.", "The gap in r²SCAN+rVV10 is usually too narrow, but the 4f levels that are left out, above all Pr's and Tb's, can really lie inside a wide gap, and make the real one narrower still.", "With spin–orbit coupling a gap in r²SCAN+rVV10 is usually too narrow, so it needn't be nearer the real one than the gap without.", "Its values with spin–orbit coupling are our DFT code's without it, plus the changes that VASP finds in r²SCAN, since our DFT code can't add it with our PAW files that hold 4f electrons in the core."], "values": {"formation_energy_eV_per_atom": -1.61, "energy_above_hull_meV_per_atom": 3, "band_gap_eV": 2.99, "gap_is_direct": true, "least_direct_gap_eV": 2.99, "density_g_per_cm3": 5.36, "volume_Å3_per_atom": 42.15, "magnetic_order_without_4f_moments": "none", "formation_energy_with_spin_orbit_eV_per_atom": -1.587, "band_gap_with_spin_orbit_eV": 2.66, "least_direct_gap_with_spin_orbit_eV": 2.85, "dimensions_of_bonding": 2, "is_polar": true, "nearest_neighbours_Å": {"Er–I": 2.99, "Tb–I": 3.03}, "neighbours": {"Tb": "6 I at 3.03 Å [TbI₆ octahedron]", "Er": "6 I (4 at 2.99 and 2 at 3.00 Å) [ErI₆ octahedron]", "I1": "1 Er at 3.00 Å and 1 Tb at 3.03 Å", "I2": "1 Er at 2.99 Å and 1 Tb at 3.03 Å", "I3": "1 Er at 2.99 Å and 1 Tb at 3.03 Å"}, "lowest_mixture_of_other_formulas": [{"formula": "ErI3", "space_group": "R-3", "share_of_atoms": 0.5, "formation_energy_eV_per_atom": -1.603, "structure_is_by_analogy": true}, {"formula": "TbI3", "space_group": "R-3", "share_of_atoms": 0.5, "formation_energy_eV_per_atom": -1.622, "structure_is_by_analogy": true}], "energy_above_that_mixture_meV_per_atom": 3}, "structure": {"cell": {"a": 7.47, "b": 12.926, "c": 7.413, "beta": 109.56}, "sites": [["Tb", "2a", 0, 0, 0], ["Er", "2a", 0, 0.3331, 0], ["I", "4c", 0.2393, 0.1683, 0.2526], ["I", "4c", 0.244, 0.3364, 0.7516], ["I", "4c", 0.2492, 0.9946, 0.7509]], "relaxed_in": "r²SCAN+rVV10", "before_relaxation": {"source": "a calculated one from the Open Quantum Materials Database", "space_group": "C2", "cell": {"a": 7.611, "b": 13.2, "c": 7.64, "beta": 108.95}, "sites": [["Tb", "2a", 0, 0, 0], ["Er", "2a", 0, 0.332, 0], ["I", "4c", 0.2258, 0.1678, 0.247], ["I", "4c", 0.2439, 0.3404, 0.7582], ["I", "4c", 0.2494, 0.9897, 0.7581]]}}, "notes_on_the_results": {"notes": ["DFT reaches this structure both by itself and after a learned potential has taken the relaxation's first steps. No distortion of lower symmetry was looked for, except any that an order of spins or orbitals brings, so the crystal may be unstable against one.", "The strongest bonds, judged by their lengths, form layers, and the shortest contact between those is I–I at 4.25 Å.", "The formation energy is relative to hcp Tb (taken without spin, though weak 5d moments would lower that metal by about 20 meV per atom in r²SCAN with 4f frozen), hcp Er (taken without spin, though weak 5d moments would lower that metal by about 20 meV per atom in r²SCAN with 4f frozen) and solid I₂.", "No moments survive from a start with parallel spins.", "The band gap is direct, at the zone-boundary point k = (0, 1, 0). Here k is in the reciprocal axes of the conventional cell.", "In VASP's r²SCAN, the gap with spin–orbit coupling is 2.70 eV, against 3.03 eV without it. Its band edges weren't searched for again with spin–orbit coupling, so its gap with that may be too wide."]}, "run_times": {"relaxation_and_ground_state": ["The learned potential PET-OMat, first guess at the structure, which DFT may not use (8 atoms): 8 s on 4 vCPUs (AMD EPYC).", "Our DFT code, r²SCAN+rVV10 single point, 2 runs (8 atoms, 3×3×3 k-mesh, spin-polarised): 52 to 79 s each on 4 vCPUs (Intel Xeon).", "Our DFT code, r²SCAN+rVV10 relaxation, 2 runs (8 atoms): 12 s (5×5×5 k-mesh, 2 steps) and 17 s (3×3×3 k-mesh, 8 steps) on 16 vCPUs (Intel Xeon).", "Our DFT code, r²SCAN+rVV10 relaxation, 3 runs (8 atoms, 3×3×3 k-mesh): from 37 s (4 steps) to 55 s (5 steps) on 4 vCPUs (Intel Xeon), summing to 2.2 min.", "Our DFT code, r²SCAN+rVV10 single point with band energies (8 atoms, 3×3×3 k-mesh, bands at 77 k-points): 10 s on 16 vCPUs (Intel Xeon).", "Our DFT code, r²SCAN+rVV10 single point with band energies (8 atoms, 3×3×3 k-mesh, bands at 10 k-points): 26 s on 4 vCPUs (Intel Xeon)."]}}